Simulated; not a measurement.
{"material": "amorphous Zr₈₅Ti₁₅ oxide", "family": "optical oxide films and glasses", "design": {"base": "Zr", "second": "Ti", "second_percent": 15, "third": null, "third_percent": 0, "fourth": null, "fourth_percent": 0}, "nominal_atomic_percent": {"O": 66.67, "Ti": 5.0, "Zr": 28.33}, "method": "One cell of this glass, which learned potentials quenched from the melt and DFT then relaxed. One cell's values scatter about the glass's. Springs kept the hot anions from pairing. So fast a quench leaves more disorder than a real glass has, and the composition may really crystallise or unmix. VASP then calculated the cells in r²SCAN+rVV10 at one k-point, without spin. A cell counts as relaxed if no force is over 0.15 eV/Å. A learned potential proposes how the ions follow a strain or a field, and directions in which it slides are pinned. That can leave one cell's modulus a fifth too high. The moduli are Voigt's averages, an upper bound. Neighbours are counted within 1.32 times the cation's usual distance to its three nearest anions, and their means are over the cations. The mean bond length averages each kind of bond's median. The formation energy is from the elements' crystals and molecules, whose runs had their own cutoff and k-meshes, with no correction. The electrons' responses are plain r²SCAN's. The spectrum is of independent electrons on a finer mesh, with the empty bands raised by HSE06's shift. Tauc's line is fitted where α is 30,000 to 200,000 per cm, and no gap is given where it ends well below the cells' lowest transitions. The index is at 633 nm, from ε∞ in a finite field, with that spectrum's dispersion.", "check_against_measurements": {"summary": "Against measurements on dense films and bulk glasses of oxides and oxynitrides, this method's mean error, and its root-mean-square error in a change, were: density 1% low and 5% (45 cases); Young's modulus 18% low and 21% (29 cases); index 1% high and 3% (34 cases); dielectric constant κ 3% low and 37% (76 cases); Tauc gap 13% low and 23% (31 cases, and 1 with no value). Over amorphous materials of all sorts, they were 1% high and 2% for 50 bond lengths, and 1% high and 13% for 53 coordination numbers. No formation energy or thermal conductivity was compared.", "properties": {"density": {"bar": "met", "least_change_taken_as_resolved": "12%"}, "Young's modulus": {"bar": "missed, with an error in a change of 21% (23% among films), against a bar of 11% and 64% for predicting no change", "least_change_taken_as_resolved": "26%"}, "refractive index": {"bar": "missed, with an error in a change of 4.1% among films, against a bar of 3.5% and 19% for predicting no change", "least_change_taken_as_resolved": "7%"}, "dielectric constant κ": {"bar": "missed, with an error in a change of 37% (45% among films), against a bar of 15% and 90% for predicting no change", "least_change_taken_as_resolved": "57%"}, "Tauc gap": {"bar": "missed, with an error in a change of 23%, against a bar of 9% and 39% for predicting no change", "least_change_taken_as_resolved": "26%"}, "mean bond length": {"bar": "missed, with an error in a change of 2.7% among films, against a bar of 2% and 22% for predicting no change", "least_change_taken_as_resolved": "4%"}, "mean coordination number": {"bar": "missed, with an error in a change of 13% (15% among films), against a bar of 10% and 69% for predicting no change", "least_change_taken_as_resolved": "17%"}}}, "known_limit": "In the comparison with measurements, five of nine films with much La or Zr had a calculated κ of 1.6 to 1.8 times the measured one, though two of LaLuO₃ had a third too little. So a rise in κ that comes from adding either may not be real.", "atoms_in_the_cell": {"O": 66, "Ti": 5, "Zr": 28}, "density_g_per_cm3": 5.419, "youngs_modulus_gpa": 151.187, "mean_coordination": 6.576, "mean_bond_length_angstrom": 2.107, "formation_energy_ev_per_atom": -3.635, "static_dielectric_constant": 24.433, "refractive_index": 2.245, "tauc_gap_ev": 4.651, "bulk_modulus_gpa": 153.936, "shear_modulus_gpa": 56.569, "electronic_dielectric_constant": 4.855, "hse06_gap_between_levels_at_gamma_ev": 4.679, "failures": [], "structure_from_the_learned_potential": {"cubic_cell_side_angstrom": 10.575, "positions_angstrom": {"O": [[4.451, 1.761, 2.534], [7.535, 1.35, 1.539], [4.991, 10.142, 5.581], [8.771, 4.923, 6.848], [6.088, 0.327, 8.094], [6.594, 3.722, 1.749], [1.318, 8.17, 8.329], [0.536, 7.405, 0.268], [1.009, 1.284, 6.925], [1.07, 5.547, 8.952], [0.363, 2.892, 5.013], [8.55, 0.886, 9.912], [3.386, 10.479, 8.708], [2.454, 3.302, 2.002], [0.212, 4.911, 3.212], [3.231, 4.491, 10.542], [8.243, 8.192, 10.265], [4.856, 9.368, 2.196], [3.442, 1.888, 0.037], [8.569, 4.836, 10.401], [8.682, 6.3, 1.917], [4.658, 7.163, 4.467], [0.023, 2.99, 9.045], [9.573, 6.949, 8.068], [2.552, 1.339, 4.397], [6.458, 0.756, 3.796], [0.612, 9.632, 5.712], [5.593, 7.74, 7.167], [0.657, 0.155, 2.99], [5.638, 3.386, 4.469], [0.693, 4.698, 0.623], [7.297, 8.6, 5.158], [3.664, 5.474, 6.643], [6.318, 5.514, 6.124], [2.728, 4.232, 4.646], [5.51, 5.466, 10.431], [8.999, 0.823, 6.367], [1.002, 6.597, 5.378], [4.238, 5.165, 2.753], [0.137, 10.291, 8.718], [2.645, 2.947, 8.37], [3.915, 2.01, 6.511], [10.242, 9.662, 0.741], [2.494, 8.556, 3.463], [6.573, 1.774, 6.021], [5.792, 0.15, 0.258], [5.45, 3.74, 7.845], [7.866, 9.476, 2.327], [5.629, 8.332, 9.992], [8.151, 3.003, 8.377], [6.327, 7.117, 2.198], [0.803, 4.59, 6.8], [10.377, 8.183, 3.329], [8.026, 9.13, 7.708], [8.335, 3.766, 4.684], [3.402, 6.671, 8.829], [9.11, 3.121, 1.725], [2.452, 10.181, 1.115], [9.066, 1.254, 3.615], [2.204, 6.417, 2.137], [2.823, 8.377, 6.321], [3.251, 7.914, 0.655], [7.135, 6.244, 8.606], [5.742, 2.708, 10.114], [0.737, 1.737, 0.935], [8.814, 6.583, 4.953]], "Ti": [[9.766, 4.811, 1.58], [6.362, 10.469, 2.146], [2.123, 4.774, 2.971], [4.603, 8.395, 5.855], [1.141, 8.243, 4.645]], "Zr": [[4.464, 1.953, 8.586], [10.1, 8.453, 9.432], [2.377, 1.244, 2.29], [2.24, 6.239, 10.478], [1.81, 9.925, 7.506], [4.631, 3.505, 1.165], [1.153, 8.692, 1.747], [1.738, 3.063, 10.25], [7.805, 7.097, 6.793], [1.949, 6.403, 7.292], [4.088, 9.673, 10.547], [7.443, 2.616, 3.311], [9.673, 1.397, 8.216], [10.079, 4.87, 5.176], [2.074, 2.956, 6.32], [4.668, 1.474, 4.688], [7.095, 10.414, 6.281], [7.649, 2.822, 10.546], [4.259, 7.394, 2.445], [7.112, 6.538, 0.297], [5.172, 5.77, 8.309], [9.638, 0.774, 1.637], [7.02, 9.701, 9.478], [7.107, 3.613, 6.569], [0.018, 0.932, 4.887], [4.658, 5.108, 4.857], [8.172, 7.717, 3.359], [9.695, 4.88, 8.619]]}}, "structure_relaxed_by_dft": {"cubic_cell_side_angstrom": 10.566, "positions_angstrom": {"O": [[4.452, 1.765, 2.532], [7.501, 1.365, 1.544], [4.985, 10.119, 5.565], [8.751, 4.928, 6.836], [6.092, 0.336, 8.077], [6.608, 3.74, 1.754], [1.343, 8.168, 8.384], [0.521, 7.373, 0.291], [1.007, 1.295, 6.929], [1.08, 5.529, 8.962], [0.369, 2.897, 5.016], [8.553, 0.897, 9.932], [3.388, 10.477, 8.687], [2.44, 3.288, 2.009], [0.201, 4.901, 3.212], [3.229, 4.487, 10.556], [8.228, 8.171, 10.248], [4.855, 9.367, 2.185], [3.433, 1.862, 0.055], [8.576, 4.833, 10.385], [8.679, 6.291, 1.907], [4.647, 7.16, 4.471], [0.019, 2.985, 9.056], [9.597, 6.938, 8.041], [2.531, 1.326, 4.391], [6.453, 0.746, 3.794], [0.601, 9.629, 5.72], [5.587, 7.738, 7.133], [0.654, 0.128, 2.976], [5.627, 3.381, 4.466], [0.708, 4.687, 0.648], [7.354, 8.621, 5.133], [3.639, 5.446, 6.642], [6.314, 5.513, 6.109], [2.721, 4.235, 4.629], [5.513, 5.456, 10.409], [9.0, 0.825, 6.352], [0.994, 6.59, 5.378], [4.254, 5.161, 2.744], [0.118, 10.28, 8.701], [2.65, 2.945, 8.374], [3.914, 2.015, 6.502], [10.242, 9.643, 0.726], [2.492, 8.547, 3.474], [6.564, 1.767, 6.0], [5.782, 0.156, 0.243], [5.446, 3.738, 7.83], [7.878, 9.491, 2.289], [5.601, 8.338, 9.946], [8.142, 2.992, 8.359], [6.337, 7.134, 2.19], [0.786, 4.585, 6.815], [10.364, 8.17, 3.341], [8.028, 9.12, 7.702], [8.327, 3.761, 4.685], [3.409, 6.662, 8.827], [9.111, 3.104, 1.705], [2.435, 10.158, 1.105], [9.067, 1.268, 3.605], [2.2, 6.416, 2.151], [2.781, 8.36, 6.328], [3.254, 7.906, 0.662], [7.136, 6.249, 8.59], [5.726, 2.721, 10.109], [0.736, 1.717, 0.927], [8.797, 6.561, 4.926]], "Ti": [[9.754, 4.8, 1.57], [6.36, 10.467, 2.136], [2.094, 4.768, 2.963], [4.556, 8.39, 5.86], [1.137, 8.236, 4.653]], "Zr": [[4.466, 1.945, 8.58], [10.097, 8.448, 9.444], [2.371, 1.232, 2.273], [2.242, 6.24, 10.476], [1.794, 9.925, 7.513], [4.626, 3.516, 1.181], [1.148, 8.676, 1.758], [1.741, 3.053, 10.249], [7.816, 7.089, 6.775], [1.936, 6.404, 7.304], [4.074, 9.676, 10.529], [7.432, 2.615, 3.316], [9.662, 1.401, 8.208], [10.062, 4.858, 5.176], [2.077, 2.973, 6.325], [4.657, 1.463, 4.685], [7.107, 10.403, 6.26], [7.636, 2.826, 10.539], [4.263, 7.394, 2.446], [7.126, 6.515, 0.294], [5.17, 5.768, 8.297], [9.614, 0.765, 1.624], [7.007, 9.689, 9.469], [7.098, 3.607, 6.565], [0.035, 0.936, 4.873], [4.651, 5.104, 4.853], [8.175, 7.718, 3.346], [9.699, 4.875, 8.598]]}}, "run_times": ["melt and quench on the learned potential PET-MAD-S 1.6 (with VASP's single points, to correct its pressure), 6 runs (99 atoms): 7,423 to 11,488 s each on 4 vCPUs (AMD EPYC).", "r²SCAN+rVV10 relaxation in VASP, 6 runs (99 atoms): 463 to 1,003 s each on 16 vCPUs (AMD EPYC, Intel Xeon).", "r²SCAN response to a field in VASP, 4 runs (99 atoms): 1,675 to 2,412 s each on 16 vCPUs (AMD EPYC, Intel Xeon).", "r²SCAN+rVV10 force constants in VASP, 4 runs (99 atoms): 513 to 1,324 s each on 16 vCPUs (AMD EPYC, Intel Xeon).", "r²SCAN+rVV10 elastic constants in VASP, 6 runs (99 atoms): 853 to 1,987 s each on 16 vCPUs (AMD EPYC, Intel Xeon).", "HSE06 levels in VASP, 4 runs (99 atoms): 273 to 326 s each on 16 vCPUs (AMD EPYC).", "r²SCAN optical spectrum in VASP, 4 runs (99 atoms): 637 to 1,588 s each on 16 vCPUs (AMD EPYC, Intel Xeon)."]}